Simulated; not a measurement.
{"formula": "ScThI6", "space_group": "P-31m", "property": "orbital make-up of the electronic states", "method": {"name": "r²SCAN+rVV10, with Löwdin's projections of the states", "program": "our DFT code", "known_error": "In our tests on 61 crystals, our DFT code and VASP agreed within 0.05 eV on a centre and 1 point on a share nine times in ten, but another choice of orbitals often changes a share by 10 to 60% of itself, and typically moves a centre by 0.1 eV, or by 0.3 for an early metal's d and 0.7 for a metal's p."}, "notes": ["Our DFT code projects the states on free atoms' orbitals, made orthogonal by Löwdin's method, and our own script averages over energy, so counts and shares are approximate.", "A shell's centre is the mean energy of the middle 80% of its filled states, over all its element's atoms, and its marks are the means around their 10% and 90% points. Its count includes its share of the bonds, so a formally empty shell has one too.", "The shares of the highest filled and the lowest empty state are means over any states that are degenerate with them. Those within 0.3 eV can differ, since a flatter band nearby can outweigh that state.", "In reality the 5f states of Th are much changed by spin–orbit coupling and by correlation, which are left out, so their figures are only a rough guide.", "The rest of the states lies in shells that aren't named, such as most elements' outer s, or in no orbital, as between the atoms. Most metals' empty p shells aren't projected on, so their neighbours' counts and shares take in part of that weight.", "The d shells of Sc and Th are wide enough to take in part of the neighbours' states, so their weight in the filled states can be too high.", "The f shell of Th is empty in the free atom, so its count is mixed in from other states, and its weight in the filled states depends much on the projection.", "r²SCAN puts the empty f levels of Th too low, so their share of the lowest empty states can be too high.", "These states are calculated without spin–orbit coupling, which would split I 5p, Th 5f and Th 6d.", "The remaining notes are on the crystal's structure and ground state.", "Without a U, the gap in r²SCAN+rVV10 of a compound with moments on an open d shell can be several times too narrow.", "r²SCAN+rVV10 can choose the wrong magnetic order, or give one to a crystal that really has none."], "structure": {"cell": {"a": 7.385, "c": 7.143}, "sites": [["Sc", "1a", 0, 0, 0], ["Th", "1b", 0, 0, 0.5], ["I", "6k", 0.3296, 0, 0.2346]], "relaxed_in": "r²SCAN+rVV10", "starting_structure": "a calculated one from the Alexandria database"}, "values": {"filled_shells": {"Sc 3d": {"electrons_per_atom": 1.7, "centre_eV": -2.38, "lower_mark_eV": null, "upper_mark_eV": 0.0}, "Th 6d": {"electrons_per_atom": 2.4, "centre_eV": null, "lower_mark_eV": null, "upper_mark_eV": -1.5}, "Th 5f": {"electrons_per_atom": 0.6, "centre_eV": -2.42, "lower_mark_eV": -3.6, "upper_mark_eV": -0.5}, "I 5p": {"electrons_per_atom": 5.2, "centre_eV": -3.16, "lower_mark_eV": -4.4, "upper_mark_eV": -2.1}}, "shares_within_0.3_eV_of_the_valence_band_top_percent": {"Sc 3d": 55, "Th 6d": 21, "I 5p": 12, "Th 5f": 8, "the rest": 3}, "shares_within_0.3_eV_of_the_conduction_band_bottom_percent": {"Sc 3d": 42, "Th 6d": 27, "Th 5f": 19, "I 5p": 8, "the rest": 4}, "shares_of_the_highest_filled_state_percent": {"Sc 3d": 57, "Th 6d": 17, "I 5p": 13, "Th 5f": 10, "the rest": 2}, "shares_of_the_lowest_empty_state_percent": {"Th 6d": 41, "Sc 3d": 37, "I 5p": 12, "Th 5f": 6, "the rest": 4}}, "ground_state": {"method": "r²SCAN+rVV10", "program": "our DFT code", "energy_above_hull_meV_per_atom": 10, "magnetic_order": "antiferromagnetic"}, "notes_on_the_results": {"notes": ["Part of Th 6d lies far down, among the s bands, which pull its lower mark down to −11.7 eV, and can pull its centre too, which comes out at −4.25 eV, so neither is given as a value.", "Part of Sc 3d lies far down, among the s bands, which pull its lower mark down to −6.9 eV, so that isn't given as a value.", "Energies are from the valence-band top, and states are counted down to −12 eV, or −17 for Sc 3d, Th 6d and I 5p. A shell may have gaps between its marks, so its centre is a mean and needn't be a level. Weight in a distant band can pull a mark far out, and the centre too.", "The remaining notes are on the crystal's structure and ground state.", "The crystal's relaxation began in space group C2/m with 8 atoms in the primitive cell, and ended within 0.03 Å of the higher symmetry of space group P-31m."]}, "run_times": {"this_property": ["Our DFT code, r²SCAN+rVV10 single point with density of states (16 atoms, 36 k-points, 324-point k-mesh for the density of states, spin-polarised): 8.6 min on 16 vCPUs (Intel Xeon)."]}}